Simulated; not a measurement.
{"formula": "NiRh", "space_group": "C2", "property": "electric field gradients and quadrupole couplings", "method": {"name": "r²SCAN", "program": "our DFT code", "known_error": "In our tests on 74 crystals, none a known magnet or with a U, 83 quadrupole couplings lay typically 10% from the measured ones, but small ones can be far off, and in four salts with nearly degenerate d orbitals Fe's Mössbauer splittings were mostly 1.6 to 3 times too large."}, "notes": ["The gradients are for atoms at rest. Vzz is the tensor's principal value of largest size. A coupling is the size of eQVzz/h, for the isotope's tabulated quadrupole moment Q (Stone, IAEA, INDC(NDS)-0833, 2021). A site's number counts its element's sites in the structure's order.", "The gradients are those of the magnetic state, whose order, uneven filling of the orbitals or slight distortion can give a site a gradient or an asymmetry that the structure's symmetry forbids. Where it makes a site's atoms differ, the largest is given. An NQR line leaves out the hyperfine field of that order, which would split it.", "The remaining notes are on the crystal's structure and ground state.", "r²SCAN can give a metal moments that are too large, or that the real one lacks, and can choose the wrong order."], "caution": "Some of these results are doubtful; see the notes after them.", "structure": {"cell": {"a": 4.495, "b": 7.789, "c": 4.5, "beta": 109}, "sites": [["Ni", "2a", 0, 0, 0], ["Ni", "2a", 0, 0.3343, 0], ["Ni", "2b", 0, 0.4982, 0.5], ["Rh", "2a", 0, 0.6605, 0], ["Rh", "2b", 0, 0.1678, 0.5], ["Rh", "2b", 0, 0.8357, 0.5]], "relaxed_in": "r²SCAN", "starting_structure": "a calculated one from the Alexandria database"}, "values": {"sites": {"Ni1": {"Vzz_1e21_V_per_m2": -1.69, "asymmetry": 0.66, "Vzz_axis": "at 52° to its shortest bond (to Rh)", "isotope": "61Ni", "quadrupole_coupling_size_MHz": 6.62, "highest_NQR_line_MHz": 3.54}, "Ni2": {"Vzz_1e21_V_per_m2": -0.92, "asymmetry": 0.05, "Vzz_axis": "at 90° to its shortest bond (to Rh)", "isotope": "61Ni", "quadrupole_coupling_size_MHz": 3.61, "highest_NQR_line_MHz": 1.81}, "Ni3": {"Vzz_1e21_V_per_m2": 1.71, "asymmetry": 0.26, "Vzz_axis": "towards a neighbouring Ni", "isotope": "61Ni", "quadrupole_coupling_size_MHz": 6.71, "highest_NQR_line_MHz": 3.39}, "Rh1": {"Vzz_1e21_V_per_m2": -1.03, "asymmetry": 0.38}, "Rh2": {"Vzz_1e21_V_per_m2": -0.97, "asymmetry": 0.62}, "Rh3": {"Vzz_1e21_V_per_m2": -1.93, "asymmetry": 0.05}}}, "ground_state": {"method": "r²SCAN", "program": "our DFT code", "energy_above_hull_meV_per_atom": 27, "magnetic_order": "ferromagnetic"}, "notes_on_the_results": {"notes": ["By Löwdin's projections, Ni1's d orbitals hold 8.72 electrons, and dxy + dx²−y² − (dxz + dyz)/2 − dz² is −0.01, with z along the axis of Vzz; Ni2's d orbitals hold 8.71 electrons, and dxy + dx²−y² − (dxz + dyz)/2 − dz² is −0.01, with z along the axis of Vzz; Ni3's d orbitals hold 8.74 electrons, and dxy + dx²−y² − (dxz + dyz)/2 − dz² is +0.01, with z along the axis of Vzz. These counts move charge from anions to cations, so they compare only between sites with like neighbours, and to about 0.03 electron. A positive imbalance makes Vzz more positive, but uneven p orbitals, which aren't counted, often outweigh it.", "The gradient at Ni1, Ni2 and Ni3 is less sure than the known error says. In our repeats of gradients over 0.3 × 10²¹ V/m² that passed our other checks, our DFT code's and VASP's sizes differed by over a quarter at 17 of 48 sites of Ni and 12 of 44 of Ir, against 4% of all others.", "At Rh1, Rh2 and Rh3, a coarser mesh of k-points may change the gradient by up to a quarter, or by 0.04 × 10²¹ V/m² where it is small.", "The remaining notes are on the crystal's structure and ground state.", "The ground state leaves out spin–orbit coupling, which is strong on Rh, and can change or remove the moments, and with them the order and any gap."]}, "run_times": {"this_property": ["Our DFT code, r²SCAN single point with electric field gradients, 2 runs (6 atoms, spin-polarised): 2.6 min (2,304 k-points) and 6.7 min (18×18×18 k-mesh) on 16 vCPUs (Intel Xeon).", "Our DFT code, r²SCAN single point (6 atoms, 11×11×11 k-mesh, spin-polarised): 1.9 min on 16 vCPUs (Intel Xeon).", "Together these used 3.0 vCPU-hours."]}}